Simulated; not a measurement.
{"formula": "GaAs", "space_group": "F-43m", "property": "the electronic and static permittivities, Born charges and optical vibrations at Γ", "method": {"name": "the dielectric response, starting from the crystal as relaxed in r²SCAN", "program": "our DFT code", "run_in": "r²SCAN", "as_run": ["Our DFT code calculated the response to a field and the vibrations at Γ by perturbation theory in r²SCAN, for the relaxed crystal. The k-mesh may be coarse for the vibrations. It wasn't refined further, since a small error in their forces would change the static permittivity by under 4%."], "by_quantity": ["birefringence: r²SCAN, of the electrons alone, at long wavelengths; in size", "refractive index: r²SCAN, of the electrons alone, at long wavelengths"], "in_general": "Perturbation theory gives the electronic permittivity and, except in most magnets, the Born charges. Where it can't take the ground state's functional, another stands in. Harmonic vibrations give the ions' part. Against measurements, r²SCAN's electronic permittivity was typically 5% off (HSE06's 2%), at worst 31% high or 66% low, and the top frequency 3%. Across 120 crystals, r²SCAN's static permittivity was typically 4% off below 20, and 21% above. Our DFT code gives the electrons' response and force constants. A repeat uses VASP. Our own scripts take slopes where runs give only forces or Berry phases, impose symmetry and sum rules, find the modes, and apply Gonze and Lee's formulas.", "caveats": ["In our tests r²SCAN's ε∞ was 7% above measurement in GaAs, but 29% in Cu₂O, whose band edge has d states."]}, "notes": ["Our DFT code calculated the response to a field and the vibrations at Γ by perturbation theory in r²SCAN, for the relaxed crystal. The k-mesh may be coarse for the vibrations. It wasn't refined further, since a small error in their forces would change the static permittivity by under 4%."], "caution": "Some of these results are doubtful; see the notes after them.", "values": {"electronic_permittivity": 11.63, "static_permittivity": 13.6, "refractive_index": 3.41, "birefringence": 0, "lowest_optical_vibration_at_Γ_in_cm⁻¹": 265, "highest_vibration_at_Γ_without_the_longitudinal_shift_in_cm⁻¹": 265, "highest_vibration_at_Γ_with_the_longitudinal_shift_in_cm⁻¹": 287}, "structure": {"cell": {"a": 5.666}, "sites": [["Ga", "4a", 0, 0, 0], ["As", "4c", 0.25, 0.25, 0.25]], "relaxed_in": "r²SCAN", "starting_structure": "a measured one from the Crystallography Open Database"}, "notes_on_the_results": {"notes": ["Electronic permittivity ε∞, with the ions held: 11.63. Well below the gap and above the vibrations, the mean gives a refractive index of 3.410. In r²SCAN, whose gaps are usually too narrow, the least direct gap is only 0.96 eV, so the index and the figures that follow from it may be too large. In our tests r²SCAN's ε∞ was 7% above measurement in GaAs, but 29% in Cu₂O, whose band edge has d states.", "Born charges in e, as means over directions: Ga +2.15, As −2.15.", "Static permittivity, with the ions free and the cell held: 13.6. The ions' part comes from the vibration at 265 cm⁻¹, whose kinetic energy is 52% Ga and 48% As.", "Optical vibrations at Γ, without the longitudinal shift, in cm⁻¹: 265* (×3). Those marked * are infrared-active. With the field that a long polar wave brings, the highest frequency in any direction is 287 cm⁻¹."], "on_the_method": {"caveats": ["In r²SCAN, whose gaps are usually too narrow, the least direct gap is only 0.96 eV, so the index and the figures that follow from it may be too large."]}}, "run_times": {"this_calculation": ["Our DFT code, r²SCAN DFPT Γ-point phonons, permittivity and Born charges with their ground state (2 atoms, 8×8×8 k-mesh, 10×10×10 non-uniform k-mesh for the field's response in a reduced basis): 42 s on 4 vCPUs (Intel Xeon)."]}}